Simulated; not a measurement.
{"formula": "BiHfTaO6", "space_group": "P-31c", "property": "large polarons", "method": {"name": "r²SCAN, by Fröhlich's model and Feynman's solution of it, from the band masses, the Born charges and the vibrations at Γ", "program": "dft", "known_error": "In our tests on six simple semiconductors and halides, the electrons' coupling lay within 20% of the value that follows from measurements in five (listed by Devreese, arXiv:cond-mat/0004497) and was half of it in CuCl (whose measured phonon we took from memory), and holes, edges of d or f bands and compounds of Pb, Bi or Po weren't tested."}, "notes": ["Spin–orbit coupling is left out. Where an edge is made of the levels of Bi or Hf or Ta, other than s levels, it can change that carrier's mass severalfold, and the other values change with the mass.", "Masses are in electron masses, at the polar phonons' energy from each band edge, and α is the Fröhlich coupling. The model leaves out short-range forces, which can trap a carrier whatever its α.", "The remaining notes are on the crystal's structure and ground state.", "With spin–orbit coupling a gap in r²SCAN is usually too narrow, so it needn't be nearer the real one than the gap without."], "values": {"electron_frohlich_coupling": 2.58, "electron_polaron_binding_meV": 169, "electron_polaron_mass_m_e": 1.4, "hole_frohlich_coupling": 2.13, "hole_polaron_binding_meV": 139, "hole_polaron_mass_m_e": 0.87, "mean_longitudinal_polar_phonon_meV": 63}, "structure": {"cell": {"a": 5.396, "c": 9.802}, "sites": [["Bi", "2b", 0, 0, 0], ["Hf", "2c", "1/3", "2/3", 0.25], ["Ta", "2d", "2/3", "1/3", 0.25], ["O", "12i", 0.0123, 0.3704, 0.6392]], "relaxed_in": "r²SCAN", "starting_structure": "a calculated one from the Alexandria database"}, "ground_state": {"method": "r²SCAN", "program": "dft", "energy_above_hull_meV_per_atom": 70, "magnetic_order": "none"}, "notes_on_the_results": {"notes": ["ε∞ is 5.17 and ε₀ is 102, and 1/ε∞ − 1/ε₀, as a mean over directions, is 0.184. The longitudinal polar modes that screen most lie between 17 and 84 meV. One mean stands for them only roughly.", "Electrons, at M: the conductivity mass is 0.77, and α uses ⟨√m⟩² = 0.85. Summed over the polar modes, α is 2.58, and with a mean phonon of 63 meV the length √(ħ/2mω) is 8.4 Å. The polaron is bound by 169 meV, and its mass is 1.4. With the band's anisotropy, the coupling is taken to add to the polaron's mass as α = 2.90 would in a round band. By direction and band, the masses run from about 0.48 to 2.1 or more, so one mass stands for them only roughly.", "Holes, at Γ: the conductivity mass is 0.58, and α uses ⟨√m⟩² = 0.58. Summed over the polar modes, α is 2.13, and with a mean phonon of 63 meV the length √(ħ/2mω) is 10.2 Å. The polaron is bound by 139 meV, and its mass is 0.87.", "The remaining notes are on the crystal's structure and ground state.", "Without spin–orbit coupling, a wide gap in r²SCAN of an oxide of Bi is typically within about 10% of the measured edge of absorption."]}, "run_times": {"this_property": ["r²SCAN DFPT Γ-point phonons, permittivity and Born charges with their ground state (18 atoms, 48 k-points, further k-points of its own for the field's response): 37 s on 16 vCPUs (AMD EPYC).", "r²SCAN DFPT Γ-point phonons with their ground state (18 atoms, 196 k-points): 2.5 min on 16 vCPUs (Intel Xeon).", "r²SCAN single point with band energies, 2 runs (18 atoms, 48 k-points): 8 s (bands at 56 k-points) and 12 s (bands at 98 k-points) on 16 vCPUs (AMD EPYC).", "Together these used 54 vCPU-minutes."]}}